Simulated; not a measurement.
{"formula": "Hf2ON2", "space_group": "I4/mmm", "property": "dielectric response", "method": {"name": "r²SCAN perturbation theory, at 0 K", "program": "dft", "known_error": "In our tests against measurements, in r²SCAN, electronic permittivities under 5, in transition metals' compounds, were typically 10% off (4 crystals), and static ones under 20 were 4% off (85, mostly measured at room temperature)."}, "notes": ["The indices and the reflectance, at normal incidence, hold well below the gap and above the vibrations, and the polarisability is by Clausius and Mossotti's relation. A single permittivity is a mean over directions, and the single index and the reflectance follow from the mean electronic permittivity. The principal indices are listed lowest first, and the birefringence is their spread.", "Tensors have x along a and y in the plane of a and b, and a Born tensor is that of the atom at its site's listed position, with a row for each direction of the field.", "The listed frequencies are harmonic, at Γ and transverse, with each degenerate set given once. Stability away from Γ wasn't calculated.", "The values leave out spin–orbit coupling.", "The remaining notes are on the crystal's structure and ground state.", "The gap in r²SCAN is typically 20 to 30% too narrow, by our tests."], "structure": {"cell": {"a": 3.991, "c": 10.852}, "sites": [["Hf", "4e", 0, 0, 0.179], ["O", "2a", 0, 0, 0], ["N", "4d", 0, 0.5, 0.25]], "relaxed_in": "r²SCAN", "starting_structure": "a calculated one from the Open Quantum Materials Database"}, "values": {"static_permittivity": 12.1, "electronic_permittivity": 4.94, "ionic_permittivity": 7.19, "refractive_index": 2.22, "principal_refractive_indices": [1.968, 2.34, 2.34], "birefringence": 0.372, "reflectance_below_the_gap": 0.144, "electronic_polarisability_Å3_per_formula_unit": 11.7, "static_permittivity_tensor": [[15.0, 0, 0], [0, 15.0, 0], [0, 0, 6.44]], "electronic_permittivity_tensor": [[5.47, 0, 0], [0, 5.47, 0], [0, 0, 3.87]], "born_charges_e": [{"site": "Hf", "mean": 4.57, "tensor": [[4.9, 0, 0], [0, 4.9, 0], [0, 0, 3.91]]}, {"site": "O", "mean": -2.23, "tensor": [[-0.72, 0, 0], [0, -0.72, 0], [0, 0, -5.24]]}, {"site": "N", "mean": -3.46, "tensor": [[-4.54, 0, 0], [0, -4.54, 0], [0, 0, -1.29]]}], "infrared_active_frequencies_cm-1": [181, 441, 518, 800], "permittivity_that_each_adds": [0.0, 6.33, 0.39, 0.47], "other_optical_frequencies_cm-1": [170, 263, 388, 670], "highest_polar_longitudinal_frequency_cm-1": 952}, "ground_state": {"method": "r²SCAN", "program": "dft", "energy_above_hull_meV_per_atom": 46, "magnetic_order": "none"}, "notes_on_the_results": {"notes": ["Of the 7.19 that the ions add to the mean permittivity, 6.33 comes from the vibration at 441 cm⁻¹ (kinetic energy 90% N). The polar vibrations' mean frequency, weighted by what each adds and taken over inverse squares, is 455 cm⁻¹.", "The lowest optical vibration's kinetic energy is 100% Hf, and the highest one's 94% O.", "The structure's symmetry forbids piezoelectricity.", "The remaining notes are on the crystal's structure and ground state.", "The crystal's relaxation began in space group C2/m with 5 atoms in the primitive cell, and ended within 0.03 Å of the higher symmetry of space group I4/mmm.", "The crystal lies 46 meV per atom above another structure of this formula, one from the Materials Project in space group P1."]}, "run_times": {"this_property": ["r²SCAN DFPT Γ-point phonons, permittivity and Born charges with their ground state (5 atoms, 200 k-points, 480-point k-mesh for the field's response in a reduced basis): 9.6 min on 4 vCPUs (AMD EPYC)."]}}